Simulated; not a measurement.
{"formula": "Ba2HgS5", "space_group": "Pnma", "property": "orbital make-up of the electronic states", "method": {"name": "r²SCAN+rVV10, with Löwdin's projections of the states", "program": "our DFT code", "known_error": "In our tests on 61 crystals, our DFT code and VASP agreed within 0.05 eV on a centre and 1 point on a share nine times in ten, but another choice of orbitals often changes a share by 10 to 60% of itself, and typically moves a centre by 0.1 eV, or by 0.3 for an early metal's d and 0.7 for a metal's p."}, "notes": ["Our DFT code projects the states on free atoms' orbitals, made orthogonal by Löwdin's method, and our own script averages over energy, so counts and shares are approximate.", "A shell's centre is the mean energy of the middle 80% of its filled states, over all its element's atoms, and its marks are the means around their 10% and 90% points. Its count includes its share of the bonds, so a formally empty shell has one too.", "Energies are from the valence-band top, and states are counted down to −17 eV. A shell may have gaps between its marks, so its centre is a mean and needn't be a level. Weight in a distant band can pull a mark far out, and the centre too.", "The shares of the highest filled and the lowest empty state are means over any states that are degenerate with them. Those within 0.3 eV can differ, since a flatter band nearby can outweigh that state.", "The rest of the states lies in shells that aren't named, such as most elements' outer s, or in no orbital, as between the atoms. Most metals' empty p shells aren't projected on, so their neighbours' counts and shares take in part of that weight.", "The empty d shell of Ba is projected on for the shares, and not for the counts.", "The d shell of Ba is wide enough to take in part of the neighbours' states, so its weight in the filled states can be too high.", "These states are calculated without spin–orbit coupling, which would split Ba 5p and Hg 5d.", "The remaining notes are on the crystal's structure and ground state.", "The gap in r²SCAN+rVV10 is typically 20 to 30% too narrow, by our tests."], "structure": {"cell": {"a": 12.203, "b": 8.611, "c": 8.334}, "sites": [["Ba", "8d", 0.1878, 0.0067, 0.1431], ["Hg", "4c", 0.4915, 0.25, 0.9845], ["S", "4c", 0.1771, 0.25, 0.4448], ["S", "4c", 0.3056, 0.25, 0.9097], ["S", "4c", 0.4725, 0.25, 0.4296], ["S", "8d", 0.068, 0.5499, 0.8024]], "relaxed_in": "r²SCAN+rVV10", "starting_structure": "a measured one from the Crystallography Open Database"}, "values": {"filled_shells": {"Ba 5p": {"electrons_per_atom": 6.0, "centre_eV": -11.95, "lower_mark_eV": -12.8, "upper_mark_eV": -11.1}, "Hg 5d": {"electrons_per_atom": 9.9, "centre_eV": -6.44, "lower_mark_eV": -6.8, "upper_mark_eV": -5.7}, "S 3p": {"electrons_per_atom": 4.8, "centre_eV": -2.32, "lower_mark_eV": -6.4, "upper_mark_eV": -0.6}}, "shares_within_0.3_eV_of_the_valence_band_top_percent": {"S 3p": 86, "Ba 5d": 10, "Hg 5d": 1, "the rest": 3}, "shares_within_0.3_eV_of_the_conduction_band_bottom_percent": {"S 3p": 59, "Ba 5d": 11, "Hg 5d": 1, "the rest": 29}, "shares_of_the_highest_filled_state_percent": {"S 3p": 87, "Ba 5d": 8, "Hg 5d": 1, "the rest": 4}, "shares_of_the_lowest_empty_state_percent": {"S 3p": 56, "Ba 5d": 13, "Hg 5d": 1, "the rest": 30}}, "ground_state": {"method": "r²SCAN+rVV10", "program": "our DFT code", "energy_above_hull_meV_per_atom": 0, "magnetic_order": "none"}, "notes_on_the_results": {"notes": ["The highest energy at which Ba 5p holds most of the states is −11.27 eV, with no empty range between that and the next filled states."]}, "run_times": {"this_property": ["Our DFT code, r²SCAN+rVV10 single point with density of states, 2 runs (32 atoms, 3×3×3 k-mesh, 245-point k-mesh for the density of states): 71 to 75 s each on 16 vCPUs (AMD EPYC).", "Of these, the runs added for the analysis of the shells (methods run: r²SCAN+rVV10) used 19 vCPU-minutes.", "Of these, the runs added for the analysis of the band edges (methods run: r²SCAN+rVV10) used 20 vCPU-minutes.", "A calculation may also rest on runs that weren't added for it."]}}